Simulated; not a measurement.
{"formula": "Ba2CaCuFe2F14", "space_group": "C2/c", "property": "Bader charges", "method": {"name": "r²SCAN+U (U = 3 eV on Cu and 2.5 eV on Fe), with Bader's analysis of the density", "program": "our DFT code", "known_error": "In our tests on over 100 crystals, our DFT code's and VASP's mean charges of an element differed by 0.01 e in the median, and by about 0.3 e at most, in perchlorates, where our DFT code's match a calculation with all the electrons."}, "notes": ["A Bader charge is not an oxidation state: in a salt it's usually smaller, and in an alloy it also counts how the atoms share the space.", "Our own script averages the atoms' charges, and gives any maximum of the density on a bond between two like atoms of a non-metal or metalloid to those atoms.", "The remaining notes are on the crystal's structure and ground state.", "In our tests on five chlorides and bromides, the gap in r²SCAN with a U was up to 1.5 eV too narrow. We have tested no fluoride, whose gap may be several eV too narrow.", "r²SCAN+U can choose the wrong magnetic order, or give one to a crystal that really has none.", "Where Cu is beyond divalent, the gap and the moments can be false: r²SCAN with a U gave both to LaCuO₃, whose films are paramagnetic metals (Wang et al., arXiv:2504.07369, 2025)."], "caution": "The crystal's structure or ground state is in some doubt; see the notes after the results.", "structure": {"cell": {"a": 13.772, "b": 5.362, "c": 14.792, "beta": 91.43}, "sites": [["Ba", "8f", 0.1907, 0.4338, 0.1214], ["Ca", "4e", 0, 0.9209, 0.25], ["Cu", "4a", 0, 0, 0], ["Fe", "8f", 0.1195, 0.4756, 0.3761], ["F", "8f", 0.0101, 0.4265, 0.6561], ["F", "8f", 0.0512, 0.0679, 0.1159], ["F", "8f", 0.0841, 0.296, 0.4849], ["F", "8f", 0.1235, 0.2023, 0.2917], ["F", "8f", 0.1339, 0.2276, 0.954], ["F", "8f", 0.1593, 0.3002, 0.7773], ["F", "8f", 0.2469, 0.0827, 0.5933]], "relaxed_in": "r²SCAN+U (U = 3 eV on Cu and 2.5 eV on Fe)", "starting_structure": "a measured one from the Crystallography Open Database"}, "values": {"mean_charges_e": {"Ba": 1.77, "Ca": 1.7, "Cu": 1.45, "Fe": 2.12, "F": -0.78}, "mean_basin_volumes_Å3": {"Ba": 23.4, "Ca": 11.3, "Cu": 9.1, "Fe": 7.2, "F": 13.7}}, "ground_state": {"method": "r²SCAN+U", "program": "our DFT code", "energy_above_hull_meV_per_atom": 0, "magnetic_order": "ferrimagnetic", "kind_of_order_is_decided_in_this_method": false}, "notes_on_the_results": {"notes": ["The remaining notes are on the crystal's structure and ground state.", "The magnetic order is undecided, since the lowest states are too close to rank with confidence."]}, "run_times": {"this_property": ["Our DFT code, r²SCAN+U single point with Bader charges (40 atoms, 80 k-points, spin-polarised): 1.9 min on 16 vCPUs (AMD EPYC)."]}}